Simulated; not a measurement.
{"series": "the step X• + H₂ → X–H + H (X is the site's own atom), at the dangling bonds in a stack of HfO₂/SiO₂ on Si₀.₇₅Ge₀.₂₅(001)", "what_changes": "the site", "about": "These values are gathered from the members' own records, and the series may have further members that aren't given here. A pair of members is compared in the methods that have both. The methods disagree on it if two put it in opposite orders, each by more than any stated margin, and it's otherwise too close to tell if one is within that margin. Signs are counted likewise. A percentage is null where the mean size is within the margin. Agreement between methods doesn't show that they're right.", "quantities": [{"quantity": "the barrier from the start, in eV", "methods_and_checks": ["Plane-wave PAW DFT, with waves that fade out about a cutoff of 510 eV and end at 561, the one k-point (¼, ¼, ¼) and 0.01 eV of Gaussian smearing. A learned potential proposed each route, and r²SCAN and HSE06 each relaxed its ends and its elastic band, unless a member's note says otherwise. The other hybrids are single points on HSE06's path, and the other functionals on r²SCAN's. Each member has its own lowest route, so the partner atoms can differ, as well as what the series changes. A route has a start and an end. Each is this route's own local minimum, with the reactants or the products side by side, and their lowest form can lie well under it. A site alone was relaxed once from the clean stack's structure, with no search for lower forms. Against 10 measured activation energies of H₂'s reaction with dangling bonds and of the H's loss, with zero-point terms, HSE06 was 0.35 eV off on average (16% of their size). That missed our marks, but beat predicting no change between like cases. The others' mean misses were: HISS 0.36 eV (17%), r²SCAN 0.39 eV (18%). At the Si and Ge of a channel, its barriers counted from H₂ in the gas were on average 0.33 eV too low (21%), and its energies to free an H atom 0.48 eV too high (18%). Some of the measured barriers count from H₂ dissolved in the oxide, which could move that first error by 0.1 eV (6%) either way. Those are all in Si, SiGe, SiC or SiO₂, and no other material's, passivant's or step's energy was checked."], "members": [{"member": "a dangling bond on Si, backed by one Ge, one O and one Si, at H102, 0.6 Å into the Si₀.₇₅Ge₀.₂₅ from interface 1, the upper (001) face of Si₀.₇₅Ge₀.₂₅ under SiO₂", "note": "In HSE06 and r²SCAN the H that is given off ends bonded to Si84, and not as a free atom.", "HSE06": 0.86, "HISS": 1.03, "LC-ωPBE": 1.15, "r²SCAN": 0.81, "r²SCAN+rVV10": 0.8, "RPBE": 0.77}, {"member": "a dangling bond on Si, backed by two Ge and one O, at H114, 0.4 Å into the Si₀.₇₅Ge₀.₂₅ from interface 4, the lower (001) face of Si₀.₇₅Ge₀.₂₅ under SiO₂", "note": "In HSE06 and r²SCAN the H that is given off ends bonded to Hf266, and not as a free atom.", "HSE06": 1.0, "HISS": 0.99, "LC-ωPBE": 0.97, "r²SCAN": 0.99, "r²SCAN+rVV10": 0.99, "RPBE": 1.05}, {"member": "a dangling bond on Si, backed by two Ge and one Si, at H116, 0.6 Å into the Si₀.₇₅Ge₀.₂₅ from interface 4, the lower (001) face of Si₀.₇₅Ge₀.₂₅ under SiO₂", "note": "In HSE06 and r²SCAN the H that is given off ends bonded to Ge16, and not as a free atom. In HSE06 and r²SCAN the program warned that an end may lie above its minimum, which would make the barrier from it too low. In HSE06 the path passes a well of at least 0.55 eV, so it is more than one step, and only one of its tops was climbed. In HSE06 the path dips at least 0.55 eV under its end on that side of the top, so the barrier from that dip is higher. In r²SCAN the path dips at least 0.13 eV under its end on that side of the top, so the barrier from that dip is higher.", "HSE06": 1.03, "HISS": 1.06, "LC-ωPBE": 1.03, "r²SCAN": 0.99, "r²SCAN+rVV10": 0.98, "RPBE": 1.08}, {"member": "a dangling bond on Si, backed by two Si and one Ge, at H104, 0.4 Å into the Si₀.₇₅Ge₀.₂₅ from interface 1, the upper (001) face of Si₀.₇₅Ge₀.₂₅ under SiO₂", "note": "In HSE06 and r²SCAN the H that is given off ends bonded to Hf140, and not as a free atom. In r²SCAN the top still has the end's bonds unstretched. They change between other images, where a top of their own wasn't climbed, and could be higher. The two paths differ in whether Hf140–O286 and Hf239–O286 change, so some of the functionals' spread may come from that.", "HSE06": 1.36, "HISS": 1.33, "LC-ωPBE": 1.24, "r²SCAN": 1.4, "r²SCAN+rVV10": 1.4, "RPBE": 1.43}], "agreement": {"margin": 0.05, "all methods": {"on_each_member's_sign": {"agree": 4, "disagree": 0}, "on_each_pair's_order": {"agree": 3, "disagree": 2, "too_close_to_tell": 1}}, "HISS against HSE06": {"on_each_member's_sign": {"agree": 4, "disagree": 0}, "on_each_pair's_order": {"agree": 3, "disagree": 0, "too_close_to_tell": 3}, "mean_difference": 0.04, "mean_absolute_difference_as_percent_of_the_mean_size": 5.6, "mean_absolute_difference_in_changes_between_members_as_percent_of_their_mean_size": 41.8}, "LC-ωPBE against HSE06": {"on_each_member's_sign": {"agree": 4, "disagree": 0}, "on_each_pair's_order": {"agree": 3, "disagree": 2, "too_close_to_tell": 1}, "mean_difference": 0.035, "mean_absolute_difference_as_percent_of_the_mean_size": 10.4, "mean_absolute_difference_in_changes_between_members_as_percent_of_their_mean_size": 82.4}, "r²SCAN against HSE06": {"on_each_member's_sign": {"agree": 4, "disagree": 0}, "on_each_pair's_order": {"agree": 5, "disagree": 0, "too_close_to_tell": 1}, "mean_difference": -0.015, "mean_absolute_difference_as_percent_of_the_mean_size": 3.3, "mean_absolute_difference_in_changes_between_members_as_percent_of_their_mean_size": 19.6}, "r²SCAN+rVV10 against HSE06": {"on_each_member's_sign": {"agree": 4, "disagree": 0}, "on_each_pair's_order": {"agree": 5, "disagree": 0, "too_close_to_tell": 1}, "mean_difference": -0.02, "mean_absolute_difference_as_percent_of_the_mean_size": 3.8, "mean_absolute_difference_in_changes_between_members_as_percent_of_their_mean_size": 22.2}, "RPBE against HSE06": {"on_each_member's_sign": {"agree": 4, "disagree": 0}, "on_each_pair's_order": {"agree": 5, "disagree": 0, "too_close_to_tell": 1}, "mean_difference": 0.02, "mean_absolute_difference_as_percent_of_the_mean_size": 6.1, "mean_absolute_difference_in_changes_between_members_as_percent_of_their_mean_size": 31.4}}}, {"quantity": "the reverse barrier, in eV", "methods_and_checks": ["Plane-wave PAW DFT, with waves that fade out about a cutoff of 510 eV and end at 561, the one k-point (¼, ¼, ¼) and 0.01 eV of Gaussian smearing. A learned potential proposed each route, and r²SCAN and HSE06 each relaxed its ends and its elastic band, unless a member's note says otherwise. The other hybrids are single points on HSE06's path, and the other functionals on r²SCAN's. Each member has its own lowest route, so the partner atoms can differ, as well as what the series changes. A route has a start and an end. Each is this route's own local minimum, with the reactants or the products side by side, and their lowest form can lie well under it. A site alone was relaxed once from the clean stack's structure, with no search for lower forms. Against 10 measured activation energies of H₂'s reaction with dangling bonds and of the H's loss, with zero-point terms, HSE06 was 0.35 eV off on average (16% of their size). That missed our marks, but beat predicting no change between like cases. The others' mean misses were: HISS 0.36 eV (17%), r²SCAN 0.39 eV (18%). At the Si and Ge of a channel, its barriers counted from H₂ in the gas were on average 0.33 eV too low (21%), and its energies to free an H atom 0.48 eV too high (18%). Some of the measured barriers count from H₂ dissolved in the oxide, which could move that first error by 0.1 eV (6%) either way. Those are all in Si, SiGe, SiC or SiO₂, and no other material's, passivant's or step's energy was checked."], "members": [{"member": "a dangling bond on Si, backed by one Ge, one O and one Si, at H102, 0.6 Å into the Si₀.₇₅Ge₀.₂₅ from interface 1, the upper (001) face of Si₀.₇₅Ge₀.₂₅ under SiO₂", "note": "In HSE06 and r²SCAN the H that is given off ends bonded to Si84, and not as a free atom.", "HSE06": 0.85, "HISS": 1.02, "LC-ωPBE": 1.13}, {"member": "a dangling bond on Si, backed by two Ge and one Si, at H116, 0.6 Å into the Si₀.₇₅Ge₀.₂₅ from interface 4, the lower (001) face of Si₀.₇₅Ge₀.₂₅ under SiO₂", "note": "In HSE06 and r²SCAN the H that is given off ends bonded to Ge16, and not as a free atom. In HSE06 and r²SCAN the program warned that an end may lie above its minimum, which would make the barrier from it too low. In HSE06 the path passes a well of at least 0.55 eV, so it is more than one step, and only one of its tops was climbed. In HSE06 the path dips at least 0.55 eV under its end on that side of the top, so the barrier from that dip is higher. In r²SCAN the path dips at least 0.13 eV under its end on that side of the top, so the barrier from that dip is higher.", "HSE06": 0.43, "HISS": 0.39, "LC-ωPBE": 0.31, "r²SCAN": 0.42, "r²SCAN+rVV10": 0.4, "RPBE": 0.51}], "agreement": {"margin": 0.05, "all methods": {"on_each_member's_sign": {"agree": 2, "disagree": 0}, "on_each_pair's_order": {"agree": 1, "disagree": 0}}, "HISS against HSE06": {"on_each_member's_sign": {"agree": 2, "disagree": 0}, "on_each_pair's_order": {"agree": 1, "disagree": 0}, "mean_difference": 0.065, "mean_absolute_difference_as_percent_of_the_mean_size": 16.4, "mean_absolute_difference_in_changes_between_members_as_percent_of_their_mean_size": 50.0}, "LC-ωPBE against HSE06": {"on_each_member's_sign": {"agree": 2, "disagree": 0}, "on_each_pair's_order": {"agree": 1, "disagree": 0}, "mean_difference": 0.08, "mean_absolute_difference_as_percent_of_the_mean_size": 31.2, "mean_absolute_difference_in_changes_between_members_as_percent_of_their_mean_size": 95.2}}}, {"quantity": "the reaction energy, in eV", "methods_and_checks": ["Plane-wave PAW DFT, with waves that fade out about a cutoff of 510 eV and end at 561, the one k-point (¼, ¼, ¼) and 0.01 eV of Gaussian smearing. A learned potential proposed each route, and r²SCAN and HSE06 each relaxed its ends and its elastic band, unless a member's note says otherwise. The other hybrids are single points on HSE06's path, and the other functionals on r²SCAN's. Each member has its own lowest route, so the partner atoms can differ, as well as what the series changes. A route has a start and an end. Each is this route's own local minimum, with the reactants or the products side by side, and their lowest form can lie well under it. A site alone was relaxed once from the clean stack's structure, with no search for lower forms. Against 10 measured activation energies of H₂'s reaction with dangling bonds and of the H's loss, with zero-point terms, HSE06 was 0.35 eV off on average (16% of their size). That missed our marks, but beat predicting no change between like cases. The others' mean misses were: HISS 0.36 eV (17%), r²SCAN 0.39 eV (18%). At the Si and Ge of a channel, its barriers counted from H₂ in the gas were on average 0.33 eV too low (21%), and its energies to free an H atom 0.48 eV too high (18%). Some of the measured barriers count from H₂ dissolved in the oxide, which could move that first error by 0.1 eV (6%) either way. Those are all in Si, SiGe, SiC or SiO₂, and no other material's, passivant's or step's energy was checked."], "members": [{"member": "a dangling bond on Si, backed by one Ge, one O and one Si, at H102, 0.6 Å into the Si₀.₇₅Ge₀.₂₅ from interface 1, the upper (001) face of Si₀.₇₅Ge₀.₂₅ under SiO₂", "note": "In HSE06 and r²SCAN the H that is given off ends bonded to Si84, and not as a free atom.", "HSE06": 0.01, "HISS": 0.01, "LC-ωPBE": 0.02}, {"member": "a dangling bond on Si, backed by two Ge and one Si, at H116, 0.6 Å into the Si₀.₇₅Ge₀.₂₅ from interface 4, the lower (001) face of Si₀.₇₅Ge₀.₂₅ under SiO₂", "note": "In HSE06 and r²SCAN the H that is given off ends bonded to Ge16, and not as a free atom. In HSE06 and r²SCAN the program warned that an end may lie above its minimum, which would make the barrier from it too low. In HSE06 the path passes a well of at least 0.55 eV, so it is more than one step, and only one of its tops was climbed. In HSE06 the path dips at least 0.55 eV under its end on that side of the top, so the barrier from that dip is higher. In r²SCAN the path dips at least 0.13 eV under its end on that side of the top, so the barrier from that dip is higher.", "HSE06": 0.6, "HISS": 0.67, "LC-ωPBE": 0.72, "r²SCAN": 0.57, "r²SCAN+rVV10": 0.57, "RPBE": 0.57}], "agreement": {"margin": 0.05, "all methods": {"on_each_member's_sign": {"agree": 1, "disagree": 0, "too_close_to_tell": 1}, "on_each_pair's_order": {"agree": 1, "disagree": 0}}, "HISS against HSE06": {"on_each_member's_sign": {"agree": 1, "disagree": 0, "too_close_to_tell": 1}, "on_each_pair's_order": {"agree": 1, "disagree": 0}, "mean_difference": 0.035, "mean_absolute_difference_as_percent_of_the_mean_size": 11.5, "mean_absolute_difference_in_changes_between_members_as_percent_of_their_mean_size": 11.9}, "LC-ωPBE against HSE06": {"on_each_member's_sign": {"agree": 1, "disagree": 0, "too_close_to_tell": 1}, "on_each_pair's_order": {"agree": 1, "disagree": 0}, "mean_difference": 0.065, "mean_absolute_difference_as_percent_of_the_mean_size": 21.3, "mean_absolute_difference_in_changes_between_members_as_percent_of_their_mean_size": 18.6}}}, {"quantity": "the top's height over the separated reactants, with the site neutral, any molecule in the gas and any carrier at the band edge of Si₀.₇₅Ge₀.₂₅, in eV", "methods_and_checks": ["Plane-wave PAW DFT, with waves that fade out about a cutoff of 510 eV and end at 561, the one k-point (¼, ¼, ¼) and 0.01 eV of Gaussian smearing. A learned potential proposed each route, and r²SCAN and HSE06 each relaxed its ends and its elastic band, unless a member's note says otherwise. The other hybrids are single points on HSE06's path, and the other functionals on r²SCAN's. Each member has its own lowest route, so the partner atoms can differ, as well as what the series changes. A route has a start and an end. Each is this route's own local minimum, with the reactants or the products side by side, and their lowest form can lie well under it. A site alone was relaxed once from the clean stack's structure, with no search for lower forms. Against 10 measured activation energies of H₂'s reaction with dangling bonds and of the H's loss, with zero-point terms, HSE06 was 0.35 eV off on average (16% of their size). That missed our marks, but beat predicting no change between like cases. The others' mean misses were: HISS 0.36 eV (17%), r²SCAN 0.39 eV (18%). At the Si and Ge of a channel, its barriers counted from H₂ in the gas were on average 0.33 eV too low (21%), and its energies to free an H atom 0.48 eV too high (18%). Some of the measured barriers count from H₂ dissolved in the oxide, which could move that first error by 0.1 eV (6%) either way. Those are all in Si, SiGe, SiC or SiO₂, and no other material's, passivant's or step's energy was checked."], "members": [{"member": "a dangling bond on Si, backed by one Ge, one O and one Si, at H102, 0.6 Å into the Si₀.₇₅Ge₀.₂₅ from interface 1, the upper (001) face of Si₀.₇₅Ge₀.₂₅ under SiO₂", "note": "In HSE06 and r²SCAN the H that is given off ends bonded to Si84, and not as a free atom.", "HSE06": 1.01, "HISS": 1.14, "LC-ωPBE": 1.29, "r²SCAN": 0.89, "r²SCAN+rVV10": 0.79, "RPBE": 1.15}, {"member": "a dangling bond on Si, backed by two Ge and one O, at H114, 0.4 Å into the Si₀.₇₅Ge₀.₂₅ from interface 4, the lower (001) face of Si₀.₇₅Ge₀.₂₅ under SiO₂", "note": "In HSE06 and r²SCAN the H that is given off ends bonded to Hf266, and not as a free atom.", "HSE06": 0.89, "HISS": 0.84, "LC-ωPBE": 0.86, "r²SCAN": 0.81, "r²SCAN+rVV10": 0.71, "RPBE": 1.13}, {"member": "a dangling bond on Si, backed by two Ge and one Si, at H116, 0.6 Å into the Si₀.₇₅Ge₀.₂₅ from interface 4, the lower (001) face of Si₀.₇₅Ge₀.₂₅ under SiO₂", "note": "In HSE06 and r²SCAN the H that is given off ends bonded to Ge16, and not as a free atom. In HSE06 and r²SCAN the program warned that an end may lie above its minimum, which would make the barrier from it too low. In HSE06 the path passes a well of at least 0.55 eV, so it is more than one step, and only one of its tops was climbed. In HSE06 the path dips at least 0.55 eV under its end on that side of the top, so the barrier from that dip is higher. In r²SCAN the path dips at least 0.13 eV under its end on that side of the top, so the barrier from that dip is higher.", "HSE06": 1.36, "HISS": 1.34, "LC-ωPBE": 1.33, "r²SCAN": 1.27, "r²SCAN+rVV10": 1.16, "RPBE": 1.7}, {"member": "a dangling bond on Si, backed by two Si and one Ge, at H104, 0.4 Å into the Si₀.₇₅Ge₀.₂₅ from interface 1, the upper (001) face of Si₀.₇₅Ge₀.₂₅ under SiO₂", "note": "In HSE06 and r²SCAN the H that is given off ends bonded to Hf140, and not as a free atom. In r²SCAN the top still has the end's bonds unstretched. They change between other images, where a top of their own wasn't climbed, and could be higher. The two paths differ in whether Hf140–O286 and Hf239–O286 change, so some of the functionals' spread may come from that.", "HSE06": 1.16, "HISS": 1.08, "LC-ωPBE": 1.05, "r²SCAN": 1.14, "r²SCAN+rVV10": 1.04, "RPBE": 1.43}], "agreement": {"margin": 0.05, "all methods": {"on_each_member's_sign": {"agree": 4, "disagree": 0}, "on_each_pair's_order": {"agree": 3, "disagree": 1, "too_close_to_tell": 2}}, "HISS against HSE06": {"on_each_member's_sign": {"agree": 4, "disagree": 0}, "on_each_pair's_order": {"agree": 5, "disagree": 1}, "mean_difference": -0.005, "mean_absolute_difference_as_percent_of_the_mean_size": 6.3, "mean_absolute_difference_in_changes_between_members_as_percent_of_their_mean_size": 42.3}, "LC-ωPBE against HSE06": {"on_each_member's_sign": {"agree": 4, "disagree": 0}, "on_each_pair's_order": {"agree": 4, "disagree": 1, "too_close_to_tell": 1}, "mean_difference": 0.0275, "mean_absolute_difference_as_percent_of_the_mean_size": 10.2, "mean_absolute_difference_in_changes_between_members_as_percent_of_their_mean_size": 75.0}, "r²SCAN against HSE06": {"on_each_member's_sign": {"agree": 4, "disagree": 0}, "on_each_pair's_order": {"agree": 6, "disagree": 0}, "mean_difference": -0.0775, "mean_absolute_difference_as_percent_of_the_mean_size": 7.0, "mean_absolute_difference_in_changes_between_members_as_percent_of_their_mean_size": 19.9}, "r²SCAN+rVV10 against HSE06": {"on_each_member's_sign": {"agree": 4, "disagree": 0}, "on_each_pair's_order": {"agree": 6, "disagree": 0}, "mean_difference": -0.18, "mean_absolute_difference_as_percent_of_the_mean_size": 16.3, "mean_absolute_difference_in_changes_between_members_as_percent_of_their_mean_size": 20.5}, "RPBE against HSE06": {"on_each_member's_sign": {"agree": 4, "disagree": 0}, "on_each_pair's_order": {"agree": 5, "disagree": 0, "too_close_to_tell": 1}, "mean_difference": 0.247, "mean_absolute_difference_as_percent_of_the_mean_size": 22.4, "mean_absolute_difference_in_changes_between_members_as_percent_of_their_mean_size": 40.4}}}, {"quantity": "the reaction energy between the separated reactants and products, in eV", "methods_and_checks": ["Plane-wave PAW DFT, with waves that fade out about a cutoff of 510 eV and end at 561, the one k-point (¼, ¼, ¼) and 0.01 eV of Gaussian smearing. A learned potential proposed each route, and r²SCAN and HSE06 each relaxed its ends and its elastic band, unless a member's note says otherwise. The other hybrids are single points on HSE06's path, and the other functionals on r²SCAN's. Each member has its own lowest route, so the partner atoms can differ, as well as what the series changes. A route has a start and an end. Each is this route's own local minimum, with the reactants or the products side by side, and their lowest form can lie well under it. A site alone was relaxed once from the clean stack's structure, with no search for lower forms. Against 10 measured activation energies of H₂'s reaction with dangling bonds and of the H's loss, with zero-point terms, HSE06 was 0.35 eV off on average (16% of their size). That missed our marks, but beat predicting no change between like cases. The others' mean misses were: HISS 0.36 eV (17%), r²SCAN 0.39 eV (18%). At the Si and Ge of a channel, its barriers counted from H₂ in the gas were on average 0.33 eV too low (21%), and its energies to free an H atom 0.48 eV too high (18%). Some of the measured barriers count from H₂ dissolved in the oxide, which could move that first error by 0.1 eV (6%) either way. Those are all in Si, SiGe, SiC or SiO₂, and no other material's, passivant's or step's energy was checked."], "members": [{"member": "a dangling bond on Si, backed by one Ge, one O and one Si, at H102, 0.6 Å into the Si₀.₇₅Ge₀.₂₅ from interface 1, the upper (001) face of Si₀.₇₅Ge₀.₂₅ under SiO₂", "note": "In HSE06 and r²SCAN the H that is given off ends bonded to Si84, and not as a free atom.", "HSE06": 1.02, "HISS": 0.93, "LC-ωPBE": 0.88, "r²SCAN": 1.13, "r²SCAN+rVV10": 1.1, "RPBE": 1.28}, {"member": "a dangling bond on Si, backed by two Ge and one O, at H114, 0.4 Å into the Si₀.₇₅Ge₀.₂₅ from interface 4, the lower (001) face of Si₀.₇₅Ge₀.₂₅ under SiO₂", "note": "In HSE06 and r²SCAN the H that is given off ends bonded to Hf266, and not as a free atom.", "HSE06": 0.89, "HISS": 0.81, "LC-ωPBE": 0.76, "r²SCAN": 1.01, "r²SCAN+rVV10": 0.99, "RPBE": 1.1}, {"member": "a dangling bond on Si, backed by two Ge and one Si, at H116, 0.6 Å into the Si₀.₇₅Ge₀.₂₅ from interface 4, the lower (001) face of Si₀.₇₅Ge₀.₂₅ under SiO₂", "note": "In HSE06 and r²SCAN the H that is given off ends bonded to Ge16, and not as a free atom. In HSE06 and r²SCAN the program warned that an end may lie above its minimum, which would make the barrier from it too low. In HSE06 the path passes a well of at least 0.55 eV, so it is more than one step, and only one of its tops was climbed. In HSE06 the path dips at least 0.55 eV under its end on that side of the top, so the barrier from that dip is higher. In r²SCAN the path dips at least 0.13 eV under its end on that side of the top, so the barrier from that dip is higher.", "HSE06": 1.21, "HISS": 1.13, "LC-ωPBE": 1.06, "r²SCAN": 1.32, "r²SCAN+rVV10": 1.29, "RPBE": 1.49}, {"member": "a dangling bond on Si, backed by two Si and one Ge, at H104, 0.4 Å into the Si₀.₇₅Ge₀.₂₅ from interface 1, the upper (001) face of Si₀.₇₅Ge₀.₂₅ under SiO₂", "note": "In HSE06 and r²SCAN the H that is given off ends bonded to Hf140, and not as a free atom. In r²SCAN the top still has the end's bonds unstretched. They change between other images, where a top of their own wasn't climbed, and could be higher. The two paths differ in whether Hf140–O286 and Hf239–O286 change, so some of the functionals' spread may come from that.", "HSE06": 1.07, "HISS": 1.0, "LC-ωPBE": 0.93, "r²SCAN": 1.2, "r²SCAN+rVV10": 1.18, "RPBE": 1.26}], "agreement": {"margin": 0.05, "all methods": {"on_each_member's_sign": {"agree": 4, "disagree": 0}, "on_each_pair's_order": {"agree": 5, "disagree": 0, "too_close_to_tell": 1}}, "HISS against HSE06": {"on_each_member's_sign": {"agree": 4, "disagree": 0}, "on_each_pair's_order": {"agree": 5, "disagree": 0, "too_close_to_tell": 1}, "mean_difference": -0.08, "mean_absolute_difference_as_percent_of_the_mean_size": 7.6, "mean_absolute_difference_in_changes_between_members_as_percent_of_their_mean_size": 5.9}, "LC-ωPBE against HSE06": {"on_each_member's_sign": {"agree": 4, "disagree": 0}, "on_each_pair's_order": {"agree": 5, "disagree": 0, "too_close_to_tell": 1}, "mean_difference": -0.14, "mean_absolute_difference_as_percent_of_the_mean_size": 13.4, "mean_absolute_difference_in_changes_between_members_as_percent_of_their_mean_size": 5.9}, "r²SCAN against HSE06": {"on_each_member's_sign": {"agree": 4, "disagree": 0}, "on_each_pair's_order": {"agree": 5, "disagree": 0, "too_close_to_tell": 1}, "mean_difference": 0.117, "mean_absolute_difference_as_percent_of_the_mean_size": 11.2, "mean_absolute_difference_in_changes_between_members_as_percent_of_their_mean_size": 6.9}, "r²SCAN+rVV10 against HSE06": {"on_each_member's_sign": {"agree": 4, "disagree": 0}, "on_each_pair's_order": {"agree": 5, "disagree": 0, "too_close_to_tell": 1}, "mean_difference": 0.0925, "mean_absolute_difference_as_percent_of_the_mean_size": 8.8, "mean_absolute_difference_in_changes_between_members_as_percent_of_their_mean_size": 10.9}, "RPBE against HSE06": {"on_each_member's_sign": {"agree": 4, "disagree": 0}, "on_each_pair's_order": {"agree": 5, "disagree": 0, "too_close_to_tell": 1}, "mean_difference": 0.235, "mean_absolute_difference_as_percent_of_the_mean_size": 22.4, "mean_absolute_difference_in_changes_between_members_as_percent_of_their_mean_size": 31.7}}}]}